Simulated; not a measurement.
{"formula": "CrSe2", "space_group": "P6_3/mmc", "property": "magnetic ordering temperature, exchange couplings and magnons", "method": {"name": "r²SCAN linear response, with a classical Monte Carlo", "program": "The DFT code and UppASD 6.0.2", "known_error": "On insulators it came within a fifth of the measured ordering temperature for 10 of 16 in our first test, but within a quarter for only 3 of 11 in a second, where it gave 0.5 to 5 times the measured one."}, "notes": ["These values belong to the calculated collinear order, which may well not be the real one, and another order would have others.", "The spins are turned slightly, with all the electrons free to relax, and the energy is mapped on E = −Σ J e·e over pairs of unit vectors, so a positive J favours parallel spins.", "The response is on a k-mesh of 64 points, with 252 empty bands and a smearing of 0.05 eV.", "The model leaves out anisotropy, which can hold a collinear order against a small gain.", "The Curie–Weiss temperature is much rougher than an ordering temperature, and can have the wrong sign where couplings compete.", "A coupling's neighbours are the number of such pairs that an atom of its first site has, on average.", "With the same couplings, quantum spins S would have mean-field and Curie–Weiss temperatures (S + 1)/S times as large as these classical ones.", "For Cr, Mn, Fe and Ni, r²SCAN's couplings are about 1.1 to 1.7 times too strong (judging by Alaei et al., arXiv:2504.15764). Classical spins order too low, which partly hides that in the temperature.", "The remaining notes are on the crystal's structure and ground state.", "Without a U, the gap in r²SCAN+rVV10 of a compound with moments on an open d shell can be several times too narrow.", "r²SCAN+rVV10 can choose the wrong magnetic order, or give one to a crystal that really has none."], "caution": "Some of these results are doubtful; see the notes after them.", "structure": {"cell": {"a": 3.304, "c": 12.893}, "sites": [["Cr", "2b", 0, 0, 0.25], ["Se", "4f", "1/3", "2/3", 0.1284]], "relaxed_in": "r²SCAN+rVV10", "starting_structure": "a calculated one from the Alexandria database"}, "values": {"neel_temperature_K": null, "mean_field_temperature_K": null, "curie_weiss_temperature_K": -875, "model_keeps_the_order": false, "magnon_bandwidth_meV": null, "mean_spins_with_what_they_induce_μB": {"Cr": 1.65}, "chief_couplings": [{"pair": "Cr–Cr", "distance_Å": 3.3, "neighbours": 2, "spins": "opposed", "J_meV": -68.0}, {"pair": "Cr–Cr", "distance_Å": 3.3, "neighbours": 4, "spins": "half opposed", "J_meV": -15.1}, {"pair": "Cr–Cr", "distance_Å": 5.72, "neighbours": 2, "spins": "opposed", "J_meV": -16.0}, {"pair": "Cr–Cr", "distance_Å": 5.72, "neighbours": 4, "spins": "parallel", "J_meV": 0.3}, {"pair": "Cr–Cr", "distance_Å": 6.61, "neighbours": 2, "spins": "opposed", "J_meV": 13.2}, {"pair": "Cr–Cr", "distance_Å": 6.61, "neighbours": 2, "spins": "parallel", "J_meV": -4.0}, {"pair": "Cr–Cr", "distance_Å": 6.61, "neighbours": 2, "spins": "opposed", "J_meV": 0.8}, {"pair": "Cr–Cr", "distance_Å": 8.62, "neighbours": 4, "spins": "opposed", "J_meV": -0.8}, {"pair": "Cr–Cr", "distance_Å": 8.62, "neighbours": 2, "spins": "parallel", "J_meV": -0.4}, {"pair": "Cr–Cr", "distance_Å": 8.62, "neighbours": 6, "spins": "67% opposed", "J_meV": 0.1}, {"pair": "Cr–Cr", "distance_Å": 8.74, "neighbours": 12, "spins": "33% opposed", "J_meV": {"from": -3.5, "to": 1.7}}]}, "ground_state": {"method": "r²SCAN+rVV10", "program": "dft", "energy_above_hull_meV_per_atom": 153, "magnetic_order": "antiferromagnetic"}, "notes_on_the_results": {"notes": ["In this calculation it is an insulator, with a gap of 0.42 eV. That is judged on a k-mesh, between whose points so narrow a gap may close.", "All of one atom's couplings add up to: Cr +167 meV. In such a sum each counts as positive where it favours this order. The model fades them out between 7 and 14 Å, and each sum is of the faded ones, though the chief couplings are given whole. Pairs that the crystal's symmetry relates have different couplings in this order, which no Heisenberg model on a rigid lattice would give. One cause may be that the order strains the cell, so that the pairs' lengths differ from those listed by up to 0.06 Å. The couplings are therefore averaged, and then add up to: Cr +45.1 meV. In the model, parallel spins lie 136 meV per spin above this order, with the structure held.", "Cooled in UppASD, the model ends in another collinear order, 29 meV per spin below this order. That gain is 56.4% of the cooled state's energy. In that state the Cr–Cr pairs at 3.30 Å that are opposed in this order have a mean cosine of 0.00, and the Cr–Cr pairs at 3.30 Å that are parallel in this order have a mean cosine of −1.00. That is for the averaged couplings. With those that were calculated, a small turn lowers this order's energy.", "In a classical Monte Carlo (UppASD) the cooled state orders at 174 K, against 400 K in mean field. Since that state isn't the collinear order that was calculated, neither of its temperatures is given as a value. Couplings from small turns may not hold so far from the calculated order, so they suggest only that turning some spins would lower it. In one direction its order has next to no stiffness, since its layers or chains are hardly coupled or since couplings cancel, and a lone layer or chain of such spins never quite orders. So the Monte Carlo's figure is only an estimate: the temperature at which the order spreads across the finite sample that was simulated, or across one of its layers. Whether and where the real crystal orders would depend on its anisotropy and on quantum fluctuations, which are left out.", "The remaining notes are on the crystal's structure and ground state.", "Another structure of this formula, one from the Materials Project in space group P-3m1, lies 110 meV per atom below the crystal.", "A non-collinear magnetic order, of which none was calculated, is likely to be lower.", "In its magnetic order, a distortion strains the crystal by up to 0.8% and shifts atoms by up to 0.01 Å, which is averaged out in the structure that is given."]}, "run_times": {"this_property": ["r²SCAN single point (24 atoms, 36 k-points, spin-polarised, light settings): 10 s on 16 vCPUs (AMD EPYC).", "r²SCAN single point with exchange couplings (24 atoms, 64 k-points, spin-polarised): 23 min on 16 vCPUs (AMD EPYC).", "UppASD, classical Heisenberg Monte Carlo temperature scan with the model's ground state (8 spins and 736 couplings per cell, supercells of some thousands of spins): 85 s on 16 vCPUs (AMD EPYC).", "Together these used 6.6 vCPU-hours."]}}